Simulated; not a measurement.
{"formula": "NiPdCl6", "space_group": "P-31c", "property": "relaxed structure and formation energy", "method": {"name": "r²SCAN+U+rVV10 (U = 2.4 eV on Ni)", "program": "dft", "known_error": "On oxides and halides with a U in our tests, it missed measured formation enthalpies by 0.03 eV per atom and volumes by 2% on average. Its competing phases and elements may have used any of our builds. Put on one zero, their energies agreed within 0.13 meV per atom in nine of ten, but about one magnetic run in fifty ended in another state."}, "notes": ["A learned potential took the relaxation's first steps, and DFT finished it. No distortion of lower symmetry was looked for, except any that an order of spins or orbitals brings, so the crystal may be unstable against one.", "The hull is built from a list of measured and predicted phases of these elements, in the same method. Most of those were relaxed by a learned potential and then loosely by DFT, which in a few left the potential's cell as it was.", "The energies of the metals with a U, and of O₂, F₂ and Cl₂, each have a shift that is fitted to measured formation enthalpies.", "Through its 6 Cl, Ni shares edges with 3 Pd. Through its 6 Cl, Pd shares edges with 3 Ni.", "The formation energy is relative to Ni's fitted energy, fcc Pd (ferromagnetic in r²SCAN+rVV10, unlike the real metal; the moments lower that metal by about 10 meV per Pd atom) and Cl₂'s fitted energy.", "In our tests on five chlorides and bromides, the gap in r²SCAN with a U was up to 1.5 eV too narrow.", "r²SCAN+U+rVV10 can choose the wrong magnetic order, or give one to a crystal that really has none."], "values": {"formation_energy_eV_per_atom": -0.732, "energy_above_hull_meV_per_atom": 0, "band_gap_eV": 1.5, "gap_is_direct": false, "least_direct_gap_eV": 1.55, "density_g_per_cm3": 3.59, "volume_Å3_per_atom": 21.86, "magnetic_order": "antiferromagnetic", "kind_of_order_is_decided_in_this_method": true, "net_moment_μB_per_formula_unit": 0.0, "dimensions_of_bonding": 2, "is_polar": false, "nearest_neighbours_Å": {"Pd–Cl": 2.33, "Ni–Cl": 2.39}, "neighbours": {"Ni": "6 Cl at 2.39 Å [NiCl₆ octahedron, angles 84 to 92°]", "Pd": "6 Cl at 2.33 Å [PdCl₆ octahedron]", "Cl": "1 Pd at 2.33 Å and 1 Ni at 2.39 Å (Pd–Cl–Ni 94°)"}, "shortest_distances_of_other_pairs_Å": {"Ni–Pd": 3.46}, "lowest_mixture_of_other_formulas": [{"formula": "PdCl4", "space_group": "Pbca", "share_of_atoms": 0.625, "formation_energy_eV_per_atom": -0.479, "structure_is_by_analogy": true}, {"formula": "NiCl2", "space_group": "R-3m", "share_of_atoms": 0.375, "formation_energy_eV_per_atom": -1.039, "structure_is_from": "the Materials Project"}], "energy_above_that_mixture_meV_per_atom": -44}, "structure": {"cell": {"a": 5.991, "c": 11.254}, "sites": [["Ni", "2a", 0, 0, 0.25], ["Pd", "2c", "1/3", "2/3", 0.25], ["Cl", "12i", 0.0218, 0.342, 0.1312]], "relaxed_in": "r²SCAN+U+rVV10 (U = 2.4 eV on Ni)", "before_relaxation": {"source": "a guess, made by putting other elements into another crystal's structure, and relaxing or resizing it with learned potentials", "space_group": "C2/c", "cell": {"a": 6.085, "b": 10.565, "c": 12.703, "beta": 90.74}, "sites": [["Ni", "4e", 0, 0.0004, 0.25], ["Pd", "4e", 0, 0.3336, 0.25], ["Cl", "8f", 0.1449, 0.1717, 0.3546], ["Cl", "8f", 0.1743, 0.486, 0.3544], ["Cl", "8f", 0.1878, 0.1567, 0.8543]]}}, "notes_on_the_results": {"notes": ["The crystal's relaxation began in space group C2/c with 16 atoms in the primitive cell, and ended within 0.03 Å of the higher symmetry of space group P-31c.", "The strongest bonds, judged by their lengths, form layers, and the shortest contact between those is Cl–Cl at 3.56 Å.", "Another structure of this formula, one from our own calculations in space group R3, lies 3 meV per atom above the crystal, which counts as a tie, and has nearly the same volume.", "Occupations of the d shells' natural orbitals, out of 1 for each spin, with U = 2.4 eV on Ni: Ni, majority 1.00 × 5 and minority 0.99 × 3, 0.18 × 2.", "The band gap is indirect, from a point near k = (0.33, 0.33, 0.44) to a point near k = (0.38, −0.19, 0.4). The least direct gap lies at a point near k = (0.67, −0.33, 0.49). Here k is in the reciprocal axes of the conventional cell."]}, "run_times": {"relaxation_and_ground_state": ["The learned potential PET-OMat, first guess at the structure, which DFT may not use (16 atoms): 11 s on 4 vCPUs (AMD EPYC).", "r²SCAN+U+rVV10 single point, 12 runs (spin-polarised): from 7 s (16 atoms, 50 k-points, light settings) to 27 s (32 atoms, 36 k-points, light settings) on 16 vCPUs (AMD EPYC), summing to 2.6 min.", "r²SCAN+U+rVV10 single point, 4 runs (16 atoms, light settings): from 11 s to 32 s (both of those: 16 k-points, spin-polarised) on 4 vCPUs, summing to 78 s.", "r²SCAN+U+rVV10 relaxation, 5 runs (16 atoms, spin-polarised): from 10 s (32 k-points, 2 steps) to 36 s (120 k-points, 2 steps) on 16 vCPUs (AMD EPYC), summing to 2.0 min.", "r²SCAN+U+rVV10 single point with band energies, 3 runs (16 atoms, 120 k-points, spin-polarised): from 33 s (bands at 38 k-points) to 50 s (bands at 65 k-points) on 16 vCPUs (AMD EPYC), summing to 2.0 min.", "Together these used 1.9 vCPU-hours."]}}